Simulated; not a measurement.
{"property": "hyperfine couplings of a paramagnetic defect, as ESR and ENDOR would see them", "host": "polar orthorhombic HfO₂", "formula": "HfO2", "defect": "Sc on a site of Hf next to a vacancy of O", "symbol": "Sc_Hf–v_O", "charge": 2, "spin_S": "1/2", "lies_on": "site 1 of O's 2 kinds (3 Hf at a mean 2.10 Å in the crystal)", "method": "Every coupling is calculated by DFT, and not measured, in the plane-wave PAW program VASP 6.6.1 (a patched build), with the tensors as in Szász, Hornos, Marsman and Gali (Phys. Rev. B 88, 075202). Each is under its method's name: the screened hybrid HSE06; DD-PBE0, an unscreened hybrid with a share of 1/ε∞ = 0.212 of exact exchange (with ε∞ from r²SCAN in our DFT code); the meta-GGA r²SCAN; or the GGA PBEsol. With less exact exchange a trapped carrier tends to spread further. The cell has 144 sites, on r²SCAN's lattice from our DFT code, with the Γ point alone, a cutoff of 400 eV and the PAW files Hf_sv, O and Sc_sv. The starting structure and the spin came from an earlier search over sites, shapes and spins, in r²SCAN and HSE06 in our DFT code. HSE06 relaxed it at that spin, aiming at forces under 0.05 eV/Å. Each method was then made self-consistent at that one structure and spin, from HSE06's orbitals. The contact term includes VASP's perturbative term for the core's polarisation at O and Sc, which VASP finds with a GGA's potential in every method. It leaves out the frozen core's polarisation at Hf. No quadrupole coupling is given for Hf, as the field gradient there depends too much on the PAW file or on spin–orbit coupling. The calculation is scalar-relativistic, with no spin–orbit coupling, and so has no g shift and no orbital term. It has no vibrations either. Nuclear spins, moments and abundances are from EasySpin's table, after Stone (IAEA INDC(NDS)-0658 and 0650).", "lab_check": "For nuclei other than transition-metal guests' own, the method passed its check against 73 measured couplings of 45 centres: HSE06's median error in a coupling's size was 7%, with 65 within 30%. DD-PBE0's was 7%, r²SCAN's 10% and PBEsol's 19%. HSE06's median error in 16 measured quadrupole couplings' sizes was 8%, and 58 of 71 centres had the point group of their source's model. Signs weren't checked, and many of the measured values were read from abstracts or from others' tables. Another 8 measured centres have no finished calculation.", "known_error": "In tests in HSE06 on a few centres, the largest coupling of the atom with the most spin changed by up to 7% in a cell twice as large (5 centres, in SiC, AlN, Si₃N₄ and HfO₂), by up to 3% with a higher cutoff and finer grids (9 centres), and by under 1% when relaxed further (10). In the first two of those tests, weaker couplings changed by up to 11% and 6%. All of those were at the Γ point. For five more centres in smaller cells of InGaZnO₄, In₂O₃ and ZnO, three of them at a mean-value point, the higher cutoff and finer grids changed none by over 4%. In narrower gaps the spin reaches further, and the errors are larger: for Se⁺ in Si, in PBEsol, 512 sites on a mesh changed the nearest Si's coupling by about 20%, and a weaker one by over a factor of two. Each PAW file was tested on a few small radicals or free ions, against all-electron X2C in PySCF in the same functional, with the coupling's operator by our own code. Each isotope below has VASP's error in a for the worst test with s-like spin, and for the worst with pure p or d spin, whose a comes from polarisation alone, where there was such a test. Those errors are percentages of the all-electron HSE06 value, and a positive one lies on the side away from zero. With p or d spin, much of r²SCAN's and PBEsol's difference from HSE06 in a is this error in the core's treatment, so b and the atoms' spins compare the functionals more fairly. The field gradients weren't tested in that way. Quadrupole couplings of B, Zn, Ga, Ge and In may be somewhat off. Searching 61 defects again, with three times the random moves, found a lower state at 7 of their 183 stable charges (4%).", "definitions": "Couplings are for H = S·A·I, with the state's whole spin S, and include the sign of the isotope's magnetic moment. The isotropic part a is the contact term. The axial part b is half of the dipolar principal value of largest size, so an axial tensor has a + 2b along its axis and a − b across it. At g = 2, 28.0 MHz splits a line by 1 mT. Vzz is the electric field gradient's principal value of largest size, and η is |Vxx − Vyy|/|Vzz|. In the methods other than HSE06, b and Vzz are from the principal values whose axes lie nearest to HSE06's. An atom's spin is the net spin, in electrons, of all the space that is nearer to it than to any other atom, so a vacancy's is shared among its neighbours. The parts by angular momentum are those within its PAW sphere, which misses much of a diffuse orbital and can take in some of a neighbour's. Places are in Å from the defect's middle. They and the axes are in the Cartesian frame of the primitive cell below. A small v is a vacancy.", "notes": ["In the search for starts this host's cell held electrons even around isovalent Zr, so a weakly held electron may be partly the host's own."], "structure_in_HSE06": {"in_words": "One Sc lies on a 7-fold site of Hf, with 6 O at 2.05 to 2.26 Å. A 3-fold site of O is empty, 2.29 Å from the Sc.", "atoms_as_element_x_y_z_spin": ["Sc 0.48 -0.97 0.37 -0.01", "O 1.51 -2.18 -0.94 0.00", "O 1.65 -2.10 1.64 0.00", "O -0.97 -1.73 1.65 0.02", "O 1.90 0.36 -0.42 0.02", "O -1.17 2.96 -0.89 0.00", "O -1.15 -1.66 -0.93 0.00", "O 0.96 0.34 2.15 0.80", "Hf 0.12 2.06 -2.35 0.00", "Hf -2.43 2.02 0.45 0.00", "O -2.99 0.30 -0.40 0.00", "O -1.56 0.92 2.01 0.03", "O -1.64 0.97 -2.88 0.00", "O 1.40 2.96 -0.96 0.00"]}, "spin_on_all_atoms_by_element": {"HSE06": {"Hf": -0.03, "O": 1.04, "Sc": -0.01}, "DD-PBE0": {"Hf": -0.03, "O": 1.03, "Sc": -0.01}, "r²SCAN": {"Hf": -0.03, "O": 1.04, "Sc": -0.01}, "PBEsol": {"Hf": -0.03, "O": 1.04, "Sc": -0.01}}, "isotopes": {"⁴⁵Sc": {"I": "7/2", "γ/2π_MHz/T": 10.359, "Q_barn": -0.22, "natural_abundance_percent": 100.0, "tests_on_radicals": {"with pure d spin": {"all_electron_a_in_HSE06_MHz": -230, "VASP's_error_percent": {"HSE06": 3, "r²SCAN": -24, "PBEsol": 4}}, "with s-like spin": {"all_electron_a_in_HSE06_MHz": 1569, "VASP's_error_percent": {"HSE06": -4, "r²SCAN": 1, "PBEsol": -4}}, "VASP's_error_in_b_in_HSE06_percent": 13}}, "¹⁷O": {"I": "5/2", "γ/2π_MHz/T": -5.774, "Q_barn": -0.0256, "natural_abundance_percent": 0.038, "tests_on_radicals": {"with s-like spin": {"all_electron_a_in_HSE06_MHz": -275, "VASP's_error_percent": {"HSE06": 3, "r²SCAN": 15, "PBEsol": 6}}, "with pure p spin": {"all_electron_a_in_HSE06_MHz": -58.8, "VASP's_error_percent": {"HSE06": 5, "r²SCAN": 69, "PBEsol": 19}}, "VASP's_error_in_b_in_HSE06_percent": 2}}, "¹⁷⁷Hf": {"I": "7/2", "γ/2π_MHz/T": 1.728, "Q_barn": 3.37, "natural_abundance_percent": 18.6, "tests_on_radicals": {"with pure d spin": "none", "with s-like spin": {"all_electron_a_in_HSE06_MHz": 511, "VASP's_error_percent": {"HSE06": 10, "r²SCAN": 10, "PBEsol": 12}}, "VASP's_error_in_b_in_HSE06_percent": -7}}}, "about_the_shells": "No symmetry was imposed on the runs. The approximate point group has those of the crystal's operations that keep the nearby atoms within 0.07 Å (0.2 Å in a flexible network, if its bonds match), and the main spins and their couplings within 15%, in HSE06 or on a mesh if one was run. Spins and tensors are averaged over it, since the supercell and its k-point often have less symmetry than the defect. Where they split like nuclei by more than that, the group found is too low. A shell is the nuclei of one element that lie about as far from the defect's middle and whose principal values match within about 5% of the largest, by symmetry or by chance. Its values are their mean, and its place, neighbours and axis are those of one of them. Only the defect's own atoms, those with the most spin and the most strongly coupled are given, and none that lies nearly as close to the defect's image in the next cell. The values are for one frozen structure, whose spin can be gathered on fewer atoms than ESR finds. A real centre that hops or tunnels between like distortions shows their average, and one on another of the host's sites may differ.", "approximate_point_group": "C1", "shells": [{"nucleus": "⁴⁵Sc", "count": 1, "role": "the defect's own", "place_Å": "0.48 -0.97 0.37", "from_the_nearest_atom_with_the_most_spin_Å": 2.26, "neighbours": "6 O at 2.05 to 2.26 Å", "spin_on_each_atom": {"HSE06": -0.008, "DD-PBE0": -0.008, "r²SCAN": -0.009, "PBEsol": -0.007}, "spin_in_its_sphere_in_HSE06": {"s": -0.001, "p": -0.001, "d": -0.008}, "isotropic_a_MHz": {"HSE06": -8.79, "DD-PBE0": -8.4, "r²SCAN": -9.94, "PBEsol": -6.13}, "core's_part_of_a_in_HSE06_MHz": 1.04, "axial_b_MHz": {"HSE06": 0.93, "DD-PBE0": 0.97, "r²SCAN": 0.91, "PBEsol": 1.04}, "principal_values_in_HSE06_MHz": [-10.0, -9.44, -6.93], "axis_of_b_in_HSE06": "0.37 0.57 0.73", "quadrupole_coupling_eQVzz/h_MHz": {"HSE06": -32.6, "DD-PBE0": -32.6, "r²SCAN": -32.9, "PBEsol": -32.0}, "η_in_HSE06": 0.97}, {"nucleus": "¹⁷O", "count": 1, "role": "the one with the most spin in HSE06", "place_Å": "0.96 0.34 2.15", "neighbours": "2 Hf at 2.15 to 2.24 Å and 1 Sc at 2.26 Å", "spin_on_each_atom": {"HSE06": 0.803, "DD-PBE0": 0.78, "r²SCAN": 0.705, "PBEsol": 0.542}, "spin_in_its_sphere_in_HSE06": {"s": 0.012, "p": 0.653}, "isotropic_a_MHz": {"HSE06": -48.6, "DD-PBE0": -44.8, "r²SCAN": -88.0, "PBEsol": -22.7}, "core's_part_of_a_in_HSE06_MHz": 104, "axial_b_MHz": {"HSE06": -121, "DD-PBE0": -118, "r²SCAN": -108, "PBEsol": -80.7}, "principal_values_in_HSE06_MHz": [-291, 73.1, 71.9], "axis_of_b_in_HSE06": "0.79 0.52 -0.34", "quadrupole_coupling_eQVzz/h_MHz": {"HSE06": -13.5, "DD-PBE0": -13.1, "r²SCAN": -11.5, "PBEsol": -7.95}, "η_in_HSE06": 0.08}, {"nucleus": "¹⁷O", "count": 1, "place_Å": "3.43 0.93 2.12", "from_the_nearest_atom_with_the_most_spin_Å": 2.54, "neighbours": "3 Hf at 2.03 to 2.26 Å", "spin_on_each_atom": {"HSE06": 0.107, "DD-PBE0": 0.117, "r²SCAN": 0.137, "PBEsol": 0.156}, "spin_in_its_sphere_in_HSE06": {"s": 0.003, "p": 0.096}, "isotropic_a_MHz": {"HSE06": -16.9, "DD-PBE0": -16.0, "r²SCAN": -22.9, "PBEsol": -10.9}, "core's_part_of_a_in_HSE06_MHz": 15.7, "axial_b_MHz": {"HSE06": -18.5, "DD-PBE0": -19.9, "r²SCAN": -22.8, "PBEsol": -24.3}, "principal_values_in_HSE06_MHz": [-53.9, 1.76, 1.4], "axis_of_b_in_HSE06": "1.00 -0.03 -0.05", "quadrupole_coupling_eQVzz/h_MHz": {"HSE06": 2.24, "DD-PBE0": 2.23, "r²SCAN": 2.13, "PBEsol": 1.96}, "η_in_HSE06": 0.9}, {"nucleus": "¹⁷⁷Hf", "count": 1, "place_Å": "-0.02 2.10 2.91", "from_the_nearest_atom_with_the_most_spin_Å": 2.15, "neighbours": "7 O at 2.09 to 2.20 Å", "spin_on_each_atom": {"HSE06": -0.011, "DD-PBE0": -0.011, "r²SCAN": -0.012, "PBEsol": -0.009}, "spin_in_its_sphere_in_HSE06": {"s": -0.001, "p": -0.001, "d": -0.011}, "isotropic_a_MHz": {"HSE06": -19.8, "DD-PBE0": -19.1, "r²SCAN": -19.1, "PBEsol": -14.4}, "axial_b_MHz": {"HSE06": -0.8, "DD-PBE0": -0.76, "r²SCAN": -0.74, "PBEsol": -0.51}, "principal_values_in_HSE06_MHz": [-21.4, -19.2, -18.8], "axis_of_b_in_HSE06": "-0.60 0.72 0.36"}, {"nucleus": "¹⁷O", "count": 1, "place_Å": "-1.56 0.92 2.01", "from_the_nearest_atom_with_the_most_spin_Å": 2.59, "neighbours": "3 Hf at 2.10 to 2.14 Å", "spin_on_each_atom": {"HSE06": 0.034, "DD-PBE0": 0.037, "r²SCAN": 0.048, "PBEsol": 0.058}, "spin_in_its_sphere_in_HSE06": {"s": 0.001, "p": 0.031}, "isotropic_a_MHz": {"HSE06": -6.59, "DD-PBE0": -6.34, "r²SCAN": -8.73, "PBEsol": -4.49}, "core's_part_of_a_in_HSE06_MHz": 5.06, "axial_b_MHz": {"HSE06": -6.35, "DD-PBE0": -6.8, "r²SCAN": -8.34, "PBEsol": -9.38}, "principal_values_in_HSE06_MHz": [-19.3, -0.36, -0.12], "axis_of_b_in_HSE06": "0.91 -0.41 0.03", "quadrupole_coupling_eQVzz/h_MHz": {"HSE06": 1.13, "DD-PBE0": 1.12, "r²SCAN": 1.17, "PBEsol": 1.14}, "η_in_HSE06": 0.64}, {"nucleus": "¹⁷⁷Hf", "count": 1, "place_Å": "2.73 -0.79 2.94", "from_the_nearest_atom_with_the_most_spin_Å": 2.24, "neighbours": "7 O at 2.03 to 2.24 Å", "spin_on_each_atom": {"HSE06": -0.013, "DD-PBE0": -0.012, "r²SCAN": -0.013, "PBEsol": -0.009}, "spin_in_its_sphere_in_HSE06": {"p": -0.001, "d": -0.012}, "isotropic_a_MHz": {"HSE06": -15.7, "DD-PBE0": -15.4, "r²SCAN": -15.6, "PBEsol": -12.4}, "axial_b_MHz": {"HSE06": -0.66, "DD-PBE0": -0.63, "r²SCAN": -0.57, "PBEsol": -0.34}, "principal_values_in_HSE06_MHz": [-17.0, -15.6, -14.5]}, {"nucleus": "¹⁷O", "count": 1, "place_Å": "1.90 0.36 -0.42", "from_the_nearest_atom_with_the_most_spin_Å": 2.73, "neighbours": "2 Hf at 2.06 to 2.18 Å and 1 Sc at 2.09 Å", "spin_on_each_atom": {"HSE06": 0.021, "DD-PBE0": 0.023, "r²SCAN": 0.028, "PBEsol": 0.036}, "spin_in_its_sphere_in_HSE06": {"s": 0.001, "p": 0.02}, "isotropic_a_MHz": {"HSE06": -3.97, "DD-PBE0": -3.7, "r²SCAN": -4.78, "PBEsol": -2.67}, "core's_part_of_a_in_HSE06_MHz": 3.28, "axial_b_MHz": {"HSE06": -4.15, "DD-PBE0": -4.36, "r²SCAN": -5.08, "PBEsol": -5.87}, "principal_values_in_HSE06_MHz": [-12.3, 0.24, 0.11], "axis_of_b_in_HSE06": "-0.20 -0.13 0.97", "quadrupole_coupling_eQVzz/h_MHz": {"HSE06": -1.15, "DD-PBE0": -1.13, "r²SCAN": -1.06, "PBEsol": -0.86}, "η_in_HSE06": 0.98}, {"nucleus": "¹⁷O", "count": 1, "place_Å": "1.56 2.91 1.60", "from_the_nearest_atom_with_the_most_spin_Å": 2.69, "neighbours": "4 Hf at 2.14 to 2.21 Å", "spin_on_each_atom": {"HSE06": 0.02, "DD-PBE0": 0.02, "r²SCAN": 0.02, "PBEsol": 0.018}, "spin_in_its_sphere_in_HSE06": {"s": 0.001, "p": 0.019}, "isotropic_a_MHz": {"HSE06": -2.75, "DD-PBE0": -2.21, "r²SCAN": -2.24, "PBEsol": 0.2}, "core's_part_of_a_in_HSE06_MHz": 3.09, "axial_b_MHz": {"HSE06": -4.06, "DD-PBE0": -4.06, "r²SCAN": -3.97, "PBEsol": -3.25}, "principal_values_in_HSE06_MHz": [-10.9, 1.33, 1.3], "axis_of_b_in_HSE06": "0.30 0.95 -0.10", "quadrupole_coupling_eQVzz/h_MHz": {"HSE06": -1.78, "DD-PBE0": -1.79, "r²SCAN": -1.81, "PBEsol": -1.68}, "η_in_HSE06": 0.34}], "agreement_between_methods": {"about": "Each is against HSE06. The overlap is 1 − Σ|s − s′|/Σ(|s| + |s′|) over all atoms, and is 1 where their spins are the same. The counts and the mean are over the shells above that have a principal value of 5 MHz or more in HSE06, and the mean is of the changes' sizes, in the principal value whose axis lies nearest to that of HSE06's largest. DD-PBE0 has nearly HSE06's share of exact exchange in this host, so their agreement is little test.", "DD-PBE0": {"overlap_of_the_atoms'_spins": 0.98, "shells_with_the_same_sign_of_a": "8 of 8", "same_strongest_shell": true, "mean_change_in_the_largest_principal_value_percent": 3}, "r²SCAN": {"overlap_of_the_atoms'_spins": 0.91, "shells_with_the_same_sign_of_a": "8 of 8", "same_strongest_shell": true, "mean_change_in_the_largest_principal_value_percent": 13}, "PBEsol": {"overlap_of_the_atoms'_spins": 0.75, "shells_with_the_same_sign_of_a": "7 of 8", "same_strongest_shell": true, "mean_change_in_the_largest_principal_value_percent": 26}}, "host_crystal": {"space_group": "Pca2_1", "primitive_cell_Å": ["0.0000 5.0301 0.0000", "0.0000 0.0000 5.0588", "5.2461 0.0000 0.0000"], "supercell_matrix": [[-2, 1, -1], [1, -2, -1], [-1, -2, 1]], "nearest_image_Å": 12.4}, "run_times": ["a rough start in PBEsol or PBEsol+U, an HSE06 relaxation, and the couplings in HSE06 and then in the three other methods, in VASP (143 atoms): 9,519 s on 16 vCPUs (AMD EPYC)."]}